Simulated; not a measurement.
{"series": "Ions by the loss of X from GeF2X, in the gas", "what_changes": "the ligand X", "about": "These values are gathered from the members' own records, and the series may have further members that aren't given here. A pair of members is compared in the methods that have both. The methods disagree on it if two put it in opposite orders, each by more than any stated margin, and it's otherwise too close to tell if one is within that margin. Signs are counted likewise. A percentage is null where the mean size is within the margin. Agreement between methods doesn't show that they're right.", "quantities": [{"quantity": "the threshold at 0 K of dissociative attachment, with the electron on what is lost, in eV", "methods_and_checks": ["A threshold is the least energy that an electron has to bring for the parts at rest, with no barrier or resonance calculated, and a negative one means that the step gives out energy. Single points in PySCF, in a triple-zeta basis with diffuse functions (quadruple zeta for CCSD(T)), on ωB97X-D3(BJ) structures, with a shared spin–orbit shift and, unless the value is vertical, zero-point energy. A member may never have been made. Each ion has the lowest form that any start reached. Other isomers weren't searched for, and may lie lower. Thresholds of attachment aren't checked against measurements."], "members": [{"member": "e⁻ + GeHF2 → GeF2 + H⁻ (X = H)", "ωB97M-V": 0.17, "PBE0-D3(BJ)": 0.45, "r²SCAN-D4": 0.47, "B2GP-PLYP-D3(BJ)": 0.46, "CCSD(T)": 0.28}, {"member": "e⁻ + GeMeF2 → GeF2 + CH3⁻ (X = Me)", "ωB97M-V": 0.89, "PBE0-D3(BJ)": 1.15, "r²SCAN-D4": 1.15, "B2GP-PLYP-D3(BJ)": 1.03, "CCSD(T)": 0.93}, {"member": "e⁻ + GeF3 → GeF2 + F⁻ (X = F)", "ωB97M-V": -0.57, "PBE0-D3(BJ)": -0.37, "r²SCAN-D4": -0.23, "B2GP-PLYP-D3(BJ)": -0.5, "CCSD(T)": -0.48}, {"member": "e⁻ + GeF2Cl → GeF2 + Cl⁻ (X = Cl)", "ωB97M-V": -2.03, "PBE0-D3(BJ)": -1.78, "r²SCAN-D4": -1.71, "B2GP-PLYP-D3(BJ)": -1.91, "CCSD(T)": -1.96}, {"member": "e⁻ + GeF2Br → GeF2 + Br⁻ (X = Br)", "ωB97M-V": -2.29, "PBE0-D3(BJ)": -2.04, "r²SCAN-D4": -1.97, "B2GP-PLYP-D3(BJ)": -2.15, "CCSD(T)": -2.25}, {"member": "e⁻ + GeF2(NH2) → GeF2 + NH2⁻ (X = NH2, amido)", "ωB97M-V": 0.61, "PBE0-D3(BJ)": 0.87, "r²SCAN-D4": 0.91, "B2GP-PLYP-D3(BJ)": 0.71, "CCSD(T)": 0.63}, {"member": "e⁻ + GeF2(OH) → GeF2 + OH⁻ (X = OH, hydroxo)", "ωB97M-V": 0.13, "PBE0-D3(BJ)": 0.36, "r²SCAN-D4": 0.44, "B2GP-PLYP-D3(BJ)": 0.19, "CCSD(T)": 0.16}], "agreement": {"margin": 0.05, "all methods": {"on_each_member's_sign": {"agree": 7, "disagree": 0}, "on_each_pair's_order": {"agree": 20, "disagree": 0, "too_close_to_tell": 1}}, "PBE0-D3(BJ) against ωB97M-V": {"on_each_member's_sign": {"agree": 7, "disagree": 0}, "on_each_pair's_order": {"agree": 20, "disagree": 0, "too_close_to_tell": 1}, "mean_difference": 0.247, "mean_absolute_difference_as_percent_of_the_mean_size": 25.9, "mean_absolute_difference_in_changes_between_members_as_percent_of_their_mean_size": 2.0}, "r²SCAN-D4 against ωB97M-V": {"on_each_member's_sign": {"agree": 7, "disagree": 0}, "on_each_pair's_order": {"agree": 20, "disagree": 0, "too_close_to_tell": 1}, "mean_difference": 0.307, "mean_absolute_difference_as_percent_of_the_mean_size": 32.1, "mean_absolute_difference_in_changes_between_members_as_percent_of_their_mean_size": 1.9}, "B2GP-PLYP-D3(BJ) against ωB97M-V": {"on_each_member's_sign": {"agree": 7, "disagree": 0}, "on_each_pair's_order": {"agree": 20, "disagree": 0, "too_close_to_tell": 1}, "mean_difference": 0.131, "mean_absolute_difference_as_percent_of_the_mean_size": 13.8, "mean_absolute_difference_in_changes_between_members_as_percent_of_their_mean_size": 5.6}, "CCSD(T) against ωB97M-V": {"on_each_member's_sign": {"agree": 7, "disagree": 0}, "on_each_pair's_order": {"agree": 20, "disagree": 0, "too_close_to_tell": 1}, "mean_difference": 0.0571, "mean_absolute_difference_as_percent_of_the_mean_size": 6.0, "mean_absolute_difference_in_changes_between_members_as_percent_of_their_mean_size": 2.7}}}, {"quantity": "the threshold at 0 K of dissociative ionisation, in eV", "methods_and_checks": ["A threshold is the least energy that an electron has to bring for the parts at rest, with no barrier or resonance calculated, and a negative one means that the step gives out energy. Single points in PySCF, in a triple-zeta basis with diffuse functions (quadruple zeta for CCSD(T)), on ωB97X-D3(BJ) structures, with a shared spin–orbit shift and, unless the value is vertical, zero-point energy. A member may never have been made. Each ion has the lowest form that any start reached. Other isomers weren't searched for, and may lie lower. The check that follows covers only the members that are marked as within it. On 16 measured thresholds of dissociative ionisation (of halomethanes, three hydrides and three carbonyls), ωB97M-V is off by a mean of 0.25 eV (2.1%), which passes the limit of 3% that was set beforehand, as do its trends."], "members": [{"member": "e⁻ + GeHF2 → GeF2⁺ + H + 2 e⁻ (X = H)", "ωB97M-V": 12.47, "PBE0-D3(BJ)": 12.46, "r²SCAN-D4": 12.52, "B2GP-PLYP-D3(BJ)": 12.47, "CCSD(T)": 12.59}, {"member": "e⁻ + GeMeF2 → GeF2⁺ + CH3 + 2 e⁻ (X = Me)", "ωB97M-V": 12.48, "PBE0-D3(BJ)": 12.5, "r²SCAN-D4": 12.39, "B2GP-PLYP-D3(BJ)": 12.49, "CCSD(T)": 12.57}, {"member": "e⁻ + GeF3 → GeF2⁺ + F + 2 e⁻ (X = F)", "ωB97M-V": 14.31, "PBE0-D3(BJ)": 14.27, "r²SCAN-D4": 14.42, "B2GP-PLYP-D3(BJ)": 14.36, "CCSD(T)": 14.46}, {"member": "e⁻ + GeF2Cl → GeF2⁺ + Cl + 2 e⁻ (X = Cl)", "ωB97M-V": 13.09, "PBE0-D3(BJ)": 13.16, "r²SCAN-D4": 13.23, "B2GP-PLYP-D3(BJ)": 13.1, "CCSD(T)": 13.16}, {"member": "e⁻ + GeF2Br → GeF2⁺ + Br + 2 e⁻ (X = Br)", "ωB97M-V": 12.48, "PBE0-D3(BJ)": 12.65, "r²SCAN-D4": 12.72, "B2GP-PLYP-D3(BJ)": 12.59, "CCSD(T)": 12.6}, {"member": "e⁻ + GeF2(NH2) → GeF2⁺ + NH2 + 2 e⁻ (X = NH2, amido)", "ωB97M-V": 12.82, "PBE0-D3(BJ)": 12.84, "r²SCAN-D4": 12.81, "B2GP-PLYP-D3(BJ)": 12.86, "CCSD(T)": 12.94}, {"member": "e⁻ + GeF2(OH) → GeF2⁺ + OH + 2 e⁻ (X = OH, hydroxo)", "ωB97M-V": 13.37, "PBE0-D3(BJ)": 13.36, "r²SCAN-D4": 13.42, "B2GP-PLYP-D3(BJ)": 13.44, "CCSD(T)": 13.53}], "agreement": {"margin": 0.05, "all methods": {"on_each_member's_sign": {"agree": 7, "disagree": 0}, "on_each_pair's_order": {"agree": 18, "disagree": 0, "too_close_to_tell": 3}}, "PBE0-D3(BJ) against ωB97M-V": {"on_each_member's_sign": {"agree": 7, "disagree": 0}, "on_each_pair's_order": {"agree": 18, "disagree": 0, "too_close_to_tell": 3}, "mean_difference": 0.0314, "mean_absolute_difference_as_percent_of_the_mean_size": 0.4, "mean_absolute_difference_in_changes_between_members_as_percent_of_their_mean_size": 10.4}, "r²SCAN-D4 against ωB97M-V": {"on_each_member's_sign": {"agree": 7, "disagree": 0}, "on_each_pair's_order": {"agree": 18, "disagree": 0, "too_close_to_tell": 3}, "mean_difference": 0.07, "mean_absolute_difference_as_percent_of_the_mean_size": 0.8, "mean_absolute_difference_in_changes_between_members_as_percent_of_their_mean_size": 17.1}, "B2GP-PLYP-D3(BJ) against ωB97M-V": {"on_each_member's_sign": {"agree": 7, "disagree": 0}, "on_each_pair's_order": {"agree": 18, "disagree": 0, "too_close_to_tell": 3}, "mean_difference": 0.0414, "mean_absolute_difference_as_percent_of_the_mean_size": 0.3, "mean_absolute_difference_in_changes_between_members_as_percent_of_their_mean_size": 6.2}, "CCSD(T) against ωB97M-V": {"on_each_member's_sign": {"agree": 7, "disagree": 0}, "on_each_pair's_order": {"agree": 18, "disagree": 0, "too_close_to_tell": 3}, "mean_difference": 0.119, "mean_absolute_difference_as_percent_of_the_mean_size": 0.9, "mean_absolute_difference_in_changes_between_members_as_percent_of_their_mean_size": 4.9}}}, {"quantity": "the threshold at 0 K of dissociative attachment, with the electron on what remains, in eV", "methods_and_checks": ["A threshold is the least energy that an electron has to bring for the parts at rest, with no barrier or resonance calculated, and a negative one means that the step gives out energy. Single points in PySCF, in a triple-zeta basis with diffuse functions (quadruple zeta for CCSD(T)), on ωB97X-D3(BJ) structures, with a shared spin–orbit shift and, unless the value is vertical, zero-point energy. A member may never have been made. Each ion has the lowest form that any start reached. Other isomers weren't searched for, and may lie lower. Thresholds of attachment aren't checked against measurements."], "members": [{"member": "e⁻ + GeHF2 → GeF2⁻ + H (X = H)", "ωB97M-V": 0.22, "PBE0-D3(BJ)": 0.21, "r²SCAN-D4": 0.29, "B2GP-PLYP-D3(BJ)": 0.24, "CCSD(T)": 0.29}, {"member": "e⁻ + GeMeF2 → GeF2⁻ + CH3 (X = Me)", "ωB97M-V": 0.24, "PBE0-D3(BJ)": 0.26, "r²SCAN-D4": 0.16, "B2GP-PLYP-D3(BJ)": 0.26, "CCSD(T)": 0.27}, {"member": "e⁻ + GeF3 → GeF2⁻ + F (X = F)", "ωB97M-V": 2.06, "PBE0-D3(BJ)": 2.02, "r²SCAN-D4": 2.19, "B2GP-PLYP-D3(BJ)": 2.13, "CCSD(T)": 2.16}, {"member": "e⁻ + GeF2Cl → GeF2⁻ + Cl (X = Cl)", "ωB97M-V": 0.85, "PBE0-D3(BJ)": 0.91, "r²SCAN-D4": 0.99, "B2GP-PLYP-D3(BJ)": 0.87, "CCSD(T)": 0.86}, {"member": "e⁻ + GeF2Br → GeF2⁻ + Br (X = Br)", "ωB97M-V": 0.23, "PBE0-D3(BJ)": 0.4, "r²SCAN-D4": 0.49, "B2GP-PLYP-D3(BJ)": 0.36, "CCSD(T)": 0.3}, {"member": "e⁻ + GeF2(NH2) → GeF2⁻ + NH2 (X = NH2, amido)", "ωB97M-V": 0.57, "PBE0-D3(BJ)": 0.59, "r²SCAN-D4": 0.58, "B2GP-PLYP-D3(BJ)": 0.64, "CCSD(T)": 0.64}, {"member": "e⁻ + GeF2(OH) → GeF2⁻ + OH (X = OH, hydroxo)", "ωB97M-V": 1.12, "PBE0-D3(BJ)": 1.11, "r²SCAN-D4": 1.19, "B2GP-PLYP-D3(BJ)": 1.21, "CCSD(T)": 1.23}], "agreement": {"margin": 0.05, "all methods": {"on_each_member's_sign": {"agree": 7, "disagree": 0}, "on_each_pair's_order": {"agree": 18, "disagree": 0, "too_close_to_tell": 3}}, "PBE0-D3(BJ) against ωB97M-V": {"on_each_member's_sign": {"agree": 7, "disagree": 0}, "on_each_pair's_order": {"agree": 18, "disagree": 0, "too_close_to_tell": 3}, "mean_difference": 0.03, "mean_absolute_difference_as_percent_of_the_mean_size": 6.2, "mean_absolute_difference_in_changes_between_members_as_percent_of_their_mean_size": 10.1}, "r²SCAN-D4 against ωB97M-V": {"on_each_member's_sign": {"agree": 7, "disagree": 0}, "on_each_pair's_order": {"agree": 18, "disagree": 0, "too_close_to_tell": 3}, "mean_difference": 0.0857, "mean_absolute_difference_as_percent_of_the_mean_size": 14.4, "mean_absolute_difference_in_changes_between_members_as_percent_of_their_mean_size": 16.9}, "B2GP-PLYP-D3(BJ) against ωB97M-V": {"on_each_member's_sign": {"agree": 7, "disagree": 0}, "on_each_pair's_order": {"agree": 18, "disagree": 0, "too_close_to_tell": 3}, "mean_difference": 0.06, "mean_absolute_difference_as_percent_of_the_mean_size": 7.9, "mean_absolute_difference_in_changes_between_members_as_percent_of_their_mean_size": 6.6}, "CCSD(T) against ωB97M-V": {"on_each_member's_sign": {"agree": 7, "disagree": 0}, "on_each_pair's_order": {"agree": 18, "disagree": 0, "too_close_to_tell": 3}, "mean_difference": 0.0657, "mean_absolute_difference_as_percent_of_the_mean_size": 8.7, "mean_absolute_difference_in_changes_between_members_as_percent_of_their_mean_size": 5.6}}}]}